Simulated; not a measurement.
{"material": "amorphous Mg₂Nd₂O₅ on GaAs", "family": "amorphous insulators on silicon, germanium and other cubic channels", "design": {"channel": "GaAs", "host": "Mg", "guest": "Nd", "share": 0.5, "nitrogen": 0}, "what": "one periodic stack of amorphous Mg₂Nd₂O₅ and GaAs(001), with two interfaces", "formula": "Ga48Mg30Nd30As40O87", "method": "A stack is periodic, with two abrupt interfaces on GaAs(001), and has no native oxide, interlayer, hydrogen or fixed charge. Both of the channel's faces end in Ga. The insulator has just enough extra anions to take the electrons of the faces' cut bonds. The insulator was melted and quenched between the faces by the learned potential PET-MAD, with every mass set to 25 u, under restraints that keep the channel whole, its back bonds free of anions, the anions apart and the film unpolarised. Then r²SCAN relaxed it for up to about eight steps at one k-point, with the channel's inner planes held, and lined up the two sides by the potentials at their atoms. The insulator's edges are medians over 6 cells of the glass alone, which PET-MAD quenched and r²SCAN relaxed. They are from PBE0 with 1/ε∞ of exact exchange, in one snapshot of PET-MAD's zero-point and 300 K vibrations. The channel's edges are HSE06's at r²SCAN's lattice, with the valence edge raised as spin–orbit coupling raises r²SCAN's. The code is our DFT code, but for the channel's lattice and spin–orbit shift and the glass's ε∞, which are VASP's.", "check_against_measurements": {"summary": "This method failed its check, against internal photoemission from one group on 12 channels and photoemission from seven groups on silicon. Between channels, a change in the insulator's conduction edge over the channel's valence edge was 0.68 eV off (root mean square), where 0.5 was allowed and predicting no change gives 0.70. A change of insulator was 0.69 eV off for electrons, against 0.64, and 0.87 for holes, against 0.92. Without silica, both were about twice as far off as predicting no change. Against internal photoemission, the conduction edges of insulators other than silica lay 0.5 eV too low on silicon, on average, and 0.5 eV too high on germanium. Barriers for holes were 0.7 eV too high on average, and Al₂O₃'s and HfO₂'s on silicon 0.9 to 2.3 eV too high. Nine of the alloy channels weren't compared, SiGe among them. The channel's gap, which the barrier for electrons subtracts, is unchecked, as are the density, the permittivity and the bonds.", "properties": {}}, "known_limit": "Where our DFT code holds a lanthanide's 4f shell in the core, it uses pslibrary's PAW files with an added f projector. That projector was set by agreement with VASP, so a repeat in VASP isn't wholly independent.", "caveats": ["The potential feels no long-range field, and it sets where the ions near the interface end up, and so the interface's dipole. Melting eight pairs again in r²SCAN moved their mean barriers by up to 0.7 eV, and the standard errors leave that out.", "A stack has a gap if r²SCAN gives it over 0.3 eV at its one k-point. The others are averaged in, and the mean is unsound if they are the majority.", "The learned potential treated Nd as La. DFT has Nd with its 4f shell in the core, so the edges leave out any 4f levels.", "By our own rule, a cell is partly crystallised if its cations' strongest Bragg peak is over half a perfect crystal's. Glassy ones have 0.15 to 0.4 of it, and some lie between.", "The hybrid's gaps of these glasses can miss those of real films by about 2 eV either way. Silica's is 9.9 eV against a measured 8.9 (Afanas'ev and Stesmans, 2000)."], "this_stack": {"electron_barrier_ev": 1.227, "hole_barrier_ev": 2.774, "r2scan_gap_at_one_k_point_ev": 1.757}, "mean_of_all_stacks": {"electron_barrier_ev": 1.772, "hole_barrier_ev": 2.231, "percent_with_a_gap": 90.0}, "partly_crystallised": false, "strongest_bragg_peak_of_the_cations": 0.239, "mean_atom_of_the_channel_faces": {"bonds_to_insulator_anions": 2.125, "bonds_to_insulator_cations": 0.375, "bonds_along_the_face": 0.0, "share_with_under_four_bonds": 0.0}, "largest_force_left_ev_angstrom": 0.309, "quench_ps": 13.8, "structure_from_learned_potential": {"lattice_angstrom": [[11.336, 0.0, 0.0], [0.0, 11.336, 0.0], [0.0, 0.0, 33.041]], "sites_fractional": [["Ga", 0.0036, 0.0331, 0.431], ["Ga", 0.2407, 0.2311, 0.4315], ["Ga", 0.9894, 0.4669, 0.4372], ["Ga", 0.2545, 0.7689, 0.4158], ["Ga", 0.4781, 0.9839, 0.4211], ["Ga", 0.7615, 0.2688, 0.4341], ["Ga", 0.5189, 0.5057, 0.4487], ["Ga", 0.7367, 0.7184, 0.4308], ["As", 0.1228, 0.3671, 0.3894], ["As", 0.3694, 0.127, 0.3827], ["As", 0.1091, 0.8902, 0.383], ["As", 0.3787, 0.6144, 0.3888], ["As", 0.6149, 0.3778, 0.3919], ["As", 0.869, 0.136, 0.387], ["As", 0.6285, 0.8653, 0.3875], ["As", 0.8853, 0.6167, 0.3905], ["Ga", 0.0003, 0.2509, 0.3428], ["Ga", 0.2467, 0.001, 0.3408], ["Ga", 0.9953, 0.7469, 0.3432], ["Ga", 0.2503, 0.4996, 0.3445], ["Ga", 0.5022, 0.2544, 0.3437], ["Ga", 0.7491, 0.998, 0.344], ["Ga", 0.4953, 0.7437, 0.3437], ["Ga", 0.748, 0.4984, 0.3462], ["As", 0.125, 0.125, 0.3002], ["As", 0.375, 0.375, 0.3002], ["As", 0.125, 0.625, 0.3002], ["As", 0.375, 0.875, 0.3002], ["As", 0.625, 0.125, 0.3002], ["As", 0.875, 0.375, 0.3002], ["As", 0.625, 0.625, 0.3002], ["As", 0.875, 0.875, 0.3002], ["Ga", 0.0, 0.0, 0.2573], ["Ga", 0.25, 0.25, 0.2573], ["Ga", 0.0, 0.5, 0.2573], ["Ga", 0.25, 0.75, 0.2573], ["Ga", 0.5, 0.0, 0.2573], ["Ga", 0.75, 0.25, 0.2573], ["Ga", 0.5, 0.5, 0.2573], ["Ga", 0.75, 0.75, 0.2573], ["As", 0.125, 0.375, 0.2144], ["As", 0.375, 0.125, 0.2144], ["As", 0.125, 0.875, 0.2144], ["As", 0.375, 0.625, 0.2144], ["As", 0.625, 0.375, 0.2144], ["As", 0.875, 0.125, 0.2144], ["As", 0.625, 0.875, 0.2144], ["As", 0.875, 0.625, 0.2144], ["Ga", 0.0, 0.25, 0.1716], ["Ga", 0.25, 0.0, 0.1716], ["Ga", 0.0, 0.75, 0.1716], ["Ga", 0.25, 0.5, 0.1716], ["Ga", 0.5, 0.25, 0.1716], ["Ga", 0.75, 0.0, 0.1716], ["Ga", 0.5, 0.75, 0.1716], ["Ga", 0.75, 0.5, 0.1716], ["As", 0.125, 0.125, 0.1287], ["As", 0.375, 0.375, 0.1287], ["As", 0.125, 0.625, 0.1287], ["As", 0.375, 0.875, 0.1287], ["As", 0.625, 0.125, 0.1287], ["As", 0.875, 0.375, 0.1287], ["As", 0.625, 0.625, 0.1287], ["As", 0.875, 0.875, 0.1287], ["Ga", 0.0091, 0.989, 0.0846], ["Ga", 0.2568, 0.2474, 0.0834], ["Ga", 0.0004, 0.4988, 0.0858], ["Ga", 0.2472, 0.7548, 0.0845], ["Ga", 0.4973, 0.0017, 0.0851], ["Ga", 0.7618, 0.2437, 0.0846], ["Ga", 0.4984, 0.5016, 0.0867], ["Ga", 0.754, 0.7504, 0.0846], ["As", 0.1313, 0.3791, 0.0417], ["As", 0.3892, 0.1296, 0.0355], ["As", 0.1438, 0.8872, 0.0383], ["As", 0.3806, 0.6305, 0.0425], ["As", 0.6366, 0.3839, 0.0468], ["As", 0.897, 0.1191, 0.0395], ["As", 0.6299, 0.8859, 0.043], ["As", 0.8868, 0.6267, 0.0405], ["Ga", 0.0435, 0.2347, 0.9963], ["Ga", 0.281, 0.0493, 0.9752], ["Ga", 0.0311, 0.7408, 0.0], ["Ga", 0.2426, 0.5174, 0.9997], ["Ga", 0.5431, 0.2568, 0.9991], ["Ga", 0.7416, 0.0239, 0.9987], ["Ga", 0.525, 0.7471, 0.0007], ["Ga", 0.74, 0.5193, 0.0016], ["Nd", 0.4135, 0.3395, 0.8321], ["Nd", 0.5998, 0.4802, 0.7329], ["O", 0.907, 0.2765, 0.7954], ["Nd", 0.7597, 0.6818, 0.6652], ["O", 0.053, 0.5693, 0.5935], ["O", 0.4711, 0.1759, 0.5381], ["O", 0.0818, 0.1133, 0.7866], ["O", 0.476, 0.3587, 0.6888], ["Nd", 0.2789, 0.2779, 0.711], ["O", 0.6164, 0.617, 0.5515], ["Nd", 0.0815, 0.8634, 0.9002], ["Mg", 0.8674, 0.0222, 0.6841], ["Nd", 0.0227, 0.7779, 0.6091], ["O", 0.632, 0.6323, 0.9845], ["O", 0.3075, 0.1869, 0.6262], ["O", 0.2685, 0.786, 0.7606], ["O", 0.9768, 0.9341, 0.7208], ["O", 0.9244, 0.18, 0.6967], ["O", 0.3035, 0.4618, 0.9506], ["O", 0.5702, 0.4024, 0.4948], ["Mg", 0.0533, 0.1129, 0.5136], ["Mg", 0.1916, 0.9314, 0.5644], ["Nd", 0.9787, 0.4235, 0.5542], ["Mg", 0.48, 0.0108, 0.832], ["O", 0.2476, 0.4201, 0.6599], ["O", 0.7221, 0.9523, 0.95], ["O", 0.5249, 0.1709, 0.8488], ["O", 0.2441, 0.9139, 0.9447], ["Nd", 0.723, 0.2782, 0.8252], ["Mg", 0.3936, 0.8742, 0.9034], ["O", 0.2965, 0.9677, 0.5216], ["Nd", 0.7924, 0.3232, 0.651], ["Mg", 0.2388, 0.9635, 0.4674], ["O", 0.8627, 0.574, 0.5173], ["Nd", 0.0034, 0.7239, 0.4992], ["O", 0.3227, 0.3041, 0.473], ["Nd", 0.0718, 0.4993, 0.6638], ["Nd", 0.7993, 0.8725, 0.7585], ["Nd", 0.66, 0.2376, 0.5531], ["Nd", 0.3488, 0.666, 0.8248], ["O", 0.4605, 0.9826, 0.7744], ["O", 0.1018, 0.2454, 0.549], ["Nd", 0.3645, 0.7595, 0.5084], ["Nd", 0.1706, 0.5273, 0.896], ["O", 0.1519, 0.6411, 0.9741], ["O", 0.4994, 0.4026, 0.587], ["O", 0.9751, 0.6931, 0.6711], ["Nd", 0.7076, 0.9823, 0.4869], ["Nd", 0.0708, 0.1368, 0.6222], ["Mg", 0.7376, 0.4833, 0.4901], ["Nd", 0.3092, 0.2791, 0.5627], ["Nd", 0.5346, 0.5351, 0.9308], ["Mg", 0.4717, 0.5094, 0.5376], ["O", 0.7016, 0.1972, 0.4795], ["O", 0.487, 0.5437, 0.8638], ["O", 0.0858, 0.5166, 0.4796], ["O", 0.8831, 0.7984, 0.5574], ["Mg", 0.793, 0.2761, 0.9465], ["O", 0.3836, 0.0964, 0.9316], ["O", 0.0382, 0.8823, 0.8224], ["Mg", 0.9187, 0.3133, 0.7372], ["Nd", 0.4774, 0.7894, 0.7329], ["O", 0.3662, 0.877, 0.4394], ["O", 0.5477, 0.856, 0.5237], ["O", 0.6421, 0.2005, 0.6247], ["O", 0.9398, 0.0117, 0.4812], ["O", 0.8587, 0.3846, 0.4588], ["O", 0.0851, 0.0861, 0.8827], ["O", 0.1444, 0.1087, 0.4565], ["O", 0.8594, 0.892, 0.878], ["O", 0.7071, 0.989, 0.703], ["Mg", 0.9172, 0.7633, 0.8404], ["O", 0.4494, 0.7587, 0.9509], ["Mg", 0.4569, 0.0026, 0.5401], ["O", 0.6772, 0.1722, 0.9791], ["O", 0.1939, 0.0775, 0.6992], ["O", 0.1829, 0.7842, 0.4675], ["O", 0.7965, 0.7895, 0.4767], ["O", 0.9882, 0.3346, 0.6256], ["Mg", 0.4821, 0.2413, 0.6448], ["O", 0.3587, 0.8637, 0.6802], ["O", 0.5718, 0.3171, 0.7764], ["O", 0.1606, 0.7608, 0.5523], ["Mg", 0.4959, 0.2325, 0.4803], ["O", 0.7271, 0.0406, 0.554], ["O", 0.677, 0.5077, 0.6471], ["O", 0.2705, 0.7276, 0.8925], ["O", 0.0316, 0.3895, 0.8753], ["O", 0.6887, 0.7332, 0.7248], ["O", 0.2977, 0.2706, 0.7818], ["Nd", 0.5784, 0.1181, 0.7426], ["O", 0.3999, 0.5674, 0.4825], ["Mg", 0.8061, 0.8139, 0.9318], ["O", 0.9629, 0.7962, 0.9534], ["O", 0.1787, 0.183, 0.964], ["Nd", 0.9283, 0.0643, 0.836], ["Mg", 0.3353, 0.8098, 0.6236], ["Nd", 0.8575, 0.5182, 0.8925], ["Mg", 0.6392, 0.6129, 0.8324], ["Mg", 0.7523, 0.7055, 0.5298], ["O", 0.7943, 0.4108, 0.7144], ["O", 0.4476, 0.9335, 0.5982], ["O", 0.7826, 0.3868, 0.576], ["O", 0.548, 0.913, 0.8743], ["O", 0.9002, 0.9987, 0.6282], ["O", 0.7635, 0.2122, 0.8911], ["O", 0.2796, 0.4793, 0.5468], ["O", 0.7178, 0.6848, 0.8964], ["Nd", 0.6174, 0.9922, 0.6346], ["Mg", 0.2622, 0.1027, 0.8872], ["O", 0.7459, 0.0475, 0.7925], ["O", 0.0069, 0.658, 0.8757], ["O", 0.7468, 0.4469, 0.9503], ["Nd", 0.1626, 0.8226, 0.698], ["O", 0.4741, 0.6136, 0.7002], ["Nd", 0.1074, 0.3305, 0.806], ["Mg", 0.2542, 0.4665, 0.4874], ["Nd", 0.4126, 0.5265, 0.6449], ["O", 0.2465, 0.4978, 0.8298], ["O", 0.5138, 0.0586, 0.4681], ["O", 0.2188, 0.676, 0.6427], ["O", 0.0885, 0.3638, 0.7325], ["O", 0.0425, 0.0144, 0.5621], ["Mg", 0.3249, 0.0307, 0.6584], ["Mg", 0.3334, 0.2849, 0.94], ["Mg", 0.6962, 0.8342, 0.8635], ["O", 0.4766, 0.0995, 0.6811], ["O", 0.5038, 0.3174, 0.9483], ["Mg", 0.0461, 0.0941, 0.7291], ["O", 0.7375, 0.4747, 0.8406], ["Mg", 0.28, 0.7464, 0.9563], ["O", 0.392, 0.6857, 0.5826], ["Mg", 0.8746, 0.9696, 0.5703], ["Mg", 0.0758, 0.2457, 0.909], ["Nd", 0.2177, 0.9668, 0.7933], ["O", 0.6574, 0.7947, 0.6221], ["Mg", 0.2225, 0.6155, 0.5803], ["O", 0.7587, 0.7503, 0.8151], ["Mg", 0.5479, 0.7683, 0.5772], ["Nd", 0.597, 0.0984, 0.9138], ["O", 0.1901, 0.9274, 0.6246], ["O", 0.5167, 0.638, 0.7876], ["Mg", 0.6545, 0.4949, 0.5899], ["O", 0.2613, 0.2789, 0.8842], ["O", 0.3167, 0.97, 0.8537], ["O", 0.9621, 0.284, 0.9518], ["O", 0.6512, 0.6007, 0.4558]]}, "structure_after_r2scan": {"lattice_angstrom": [[11.336, 0.0, 0.0], [0.0, 11.336, 0.0], [0.0, 0.0, 33.041]], "sites_fractional": [["Ga", 0.0064, 0.0199, 0.4297], ["Ga", 0.2296, 0.2365, 0.4317], ["Ga", 0.983, 0.4759, 0.4401], ["Ga", 0.2575, 0.7714, 0.4183], ["Ga", 0.4735, 0.9907, 0.423], ["Ga", 0.769, 0.2627, 0.4398], ["Ga", 0.5124, 0.5084, 0.4519], ["Ga", 0.7257, 0.7188, 0.4332], ["As", 0.115, 0.3737, 0.3902], ["As", 0.3645, 0.1315, 0.3836], ["As", 0.1135, 0.885, 0.3819], ["As", 0.3794, 0.6155, 0.3907], ["As", 0.6166, 0.3722, 0.3963], ["As", 0.8695, 0.1325, 0.3893], ["As", 0.6216, 0.8669, 0.3887], ["As", 0.8785, 0.6202, 0.3923], ["Ga", 0.9984, 0.2497, 0.3438], ["Ga", 0.2479, 0.002, 0.3408], ["Ga", 0.9931, 0.7442, 0.3435], ["Ga", 0.2494, 0.4997, 0.3456], ["Ga", 0.5037, 0.2549, 0.3451], ["Ga", 0.7478, 0.9971, 0.3452], ["Ga", 0.4947, 0.7436, 0.3441], ["Ga", 0.7454, 0.495, 0.348], ["As", 0.125, 0.125, 0.3002], ["As", 0.375, 0.375, 0.3002], ["As", 0.125, 0.625, 0.3002], ["As", 0.375, 0.875, 0.3002], ["As", 0.625, 0.125, 0.3002], ["As", 0.875, 0.375, 0.3002], ["As", 0.625, 0.625, 0.3002], ["As", 0.875, 0.875, 0.3002], ["Ga", 0.0, 0.0, 0.2573], ["Ga", 0.25, 0.25, 0.2573], ["Ga", 0.0, 0.5, 0.2573], ["Ga", 0.25, 0.75, 0.2573], ["Ga", 0.5, 0.0, 0.2573], ["Ga", 0.75, 0.25, 0.2573], ["Ga", 0.5, 0.5, 0.2573], ["Ga", 0.75, 0.75, 0.2573], ["As", 0.125, 0.375, 0.2144], ["As", 0.375, 0.125, 0.2144], ["As", 0.125, 0.875, 0.2144], ["As", 0.375, 0.625, 0.2144], ["As", 0.625, 0.375, 0.2144], ["As", 0.875, 0.125, 0.2144], ["As", 0.625, 0.875, 0.2144], ["As", 0.875, 0.625, 0.2144], ["Ga", 0.0, 0.25, 0.1716], ["Ga", 0.25, 0.0, 0.1716], ["Ga", 0.0, 0.75, 0.1716], ["Ga", 0.25, 0.5, 0.1716], ["Ga", 0.5, 0.25, 0.1716], ["Ga", 0.75, 0.0, 0.1716], ["Ga", 0.5, 0.75, 0.1716], ["Ga", 0.75, 0.5, 0.1716], ["As", 0.125, 0.125, 0.1287], ["As", 0.375, 0.375, 0.1287], ["As", 0.125, 0.625, 0.1287], ["As", 0.375, 0.875, 0.1287], ["As", 0.625, 0.125, 0.1287], ["As", 0.875, 0.375, 0.1287], ["As", 0.625, 0.625, 0.1287], ["As", 0.875, 0.875, 0.1287], ["Ga", 0.0084, 0.9895, 0.084], ["Ga", 0.2557, 0.2476, 0.0827], ["Ga", 0.9997, 0.4991, 0.0853], ["Ga", 0.2485, 0.7528, 0.0841], ["Ga", 0.4952, 0.0039, 0.084], ["Ga", 0.7604, 0.2426, 0.0846], ["Ga", 0.4998, 0.5001, 0.0858], ["Ga", 0.7526, 0.751, 0.0838], ["As", 0.1229, 0.3728, 0.0416], ["As", 0.3871, 0.1339, 0.0342], ["As", 0.1473, 0.8891, 0.0389], ["As", 0.3725, 0.6203, 0.0412], ["As", 0.6382, 0.381, 0.046], ["As", 0.8877, 0.1154, 0.0392], ["As", 0.6224, 0.8811, 0.0418], ["As", 0.8876, 0.6292, 0.0396], ["Ga", 0.0357, 0.2254, 0.9959], ["Ga", 0.2794, 0.0475, 0.9737], ["Ga", 0.0349, 0.7451, 0.0001], ["Ga", 0.228, 0.5087, 0.9975], ["Ga", 0.5373, 0.2661, 0.9959], ["Ga", 0.7299, 0.0227, 0.9977], ["Ga", 0.5182, 0.7348, 0.0006], ["Ga", 0.7434, 0.5151, 0.001], ["Nd", 0.4103, 0.3274, 0.8272], ["Nd", 0.5867, 0.4622, 0.7289], ["O", 0.9026, 0.246, 0.8003], ["Nd", 0.7312, 0.6925, 0.6674], ["O", 0.041, 0.572, 0.5911], ["O", 0.4532, 0.184, 0.5411], ["O", 0.0885, 0.0963, 0.7903], ["O", 0.4579, 0.371, 0.6871], ["Nd", 0.266, 0.2722, 0.7087], ["O", 0.6129, 0.6179, 0.555], ["Nd", 0.0874, 0.8557, 0.8993], ["Mg", 0.8587, 0.0104, 0.6868], ["Nd", 0.0036, 0.7805, 0.6093], ["O", 0.6299, 0.6244, 0.9871], ["O", 0.2577, 0.1858, 0.6225], ["O", 0.2586, 0.7726, 0.7586], ["O", 0.9636, 0.934, 0.7279], ["O", 0.9218, 0.1694, 0.694], ["O", 0.2631, 0.4427, 0.9479], ["O", 0.5613, 0.3947, 0.4978], ["Mg", 0.0381, 0.1184, 0.5113], ["Mg", 0.1665, 0.9418, 0.5656], ["Nd", 0.9702, 0.4325, 0.5469], ["Mg", 0.4858, 0.9995, 0.8297], ["O", 0.227, 0.4348, 0.6703], ["O", 0.7159, 0.949, 0.9489], ["O", 0.5187, 0.1627, 0.848], ["O", 0.2554, 0.9086, 0.9418], ["Nd", 0.7118, 0.2593, 0.8243], ["Mg", 0.3955, 0.8535, 0.8995], ["O", 0.2787, 0.9778, 0.5246], ["Nd", 0.7987, 0.3144, 0.6529], ["Mg", 0.2257, 0.9661, 0.4694], ["O", 0.8618, 0.5883, 0.5147], ["Nd", 0.99, 0.7514, 0.4987], ["O", 0.3087, 0.3093, 0.4744], ["Nd", 0.0526, 0.509, 0.656], ["Nd", 0.7821, 0.8799, 0.7627], ["Nd", 0.6511, 0.237, 0.5511], ["Nd", 0.3429, 0.6499, 0.821], ["O", 0.4609, 0.9606, 0.7721], ["O", 0.0908, 0.2688, 0.5336], ["Nd", 0.3504, 0.7663, 0.5108], ["Nd", 0.1643, 0.5192, 0.892], ["O", 0.149, 0.6423, 0.9743], ["O", 0.498, 0.4104, 0.5962], ["O", 0.9558, 0.695, 0.6701], ["Nd", 0.6856, 0.9795, 0.4937], ["Nd", 0.0585, 0.1301, 0.6318], ["Mg", 0.7334, 0.4797, 0.4959], ["Nd", 0.2752, 0.2734, 0.5602], ["Nd", 0.5656, 0.554, 0.9248], ["Mg", 0.4642, 0.5071, 0.5418], ["O", 0.7392, 0.1818, 0.4872], ["O", 0.4921, 0.5792, 0.8598], ["O", 0.0796, 0.5214, 0.4829], ["O", 0.873, 0.8111, 0.5567], ["Mg", 0.7847, 0.2695, 0.9449], ["O", 0.3843, 0.1079, 0.9324], ["O", 0.0424, 0.8673, 0.826], ["Mg", 0.9036, 0.2908, 0.7416], ["Nd", 0.4645, 0.7757, 0.7301], ["O", 0.3636, 0.884, 0.444], ["O", 0.5263, 0.8679, 0.5281], ["O", 0.6478, 0.2087, 0.6238], ["O", 0.9669, 0.9728, 0.4814], ["O", 0.8581, 0.3876, 0.4627], ["O", 0.086, 0.0741, 0.8831], ["O", 0.1374, 0.1116, 0.4547], ["O", 0.8581, 0.8852, 0.8771], ["O", 0.6923, 0.9991, 0.702], ["Mg", 0.9143, 0.7528, 0.8419], ["O", 0.4514, 0.7376, 0.9478], ["Mg", 0.4341, 0.0109, 0.5477], ["O", 0.6637, 0.1688, 0.9765], ["O", 0.1784, 0.0733, 0.6955], ["O", 0.1802, 0.7835, 0.4688], ["O", 0.7758, 0.7995, 0.4786], ["O", 0.9833, 0.3311, 0.6245], ["Mg", 0.493, 0.2675, 0.6416], ["O", 0.3457, 0.8634, 0.6808], ["O", 0.5617, 0.303, 0.7748], ["O", 0.1443, 0.7697, 0.552], ["Mg", 0.4678, 0.239, 0.4827], ["O", 0.707, 0.039, 0.5605], ["O", 0.7301, 0.5041, 0.6452], ["O", 0.2615, 0.7194, 0.8887], ["O", 0.0277, 0.3773, 0.8744], ["O", 0.673, 0.7541, 0.7285], ["O", 0.2989, 0.2582, 0.778], ["Nd", 0.5604, 0.1104, 0.7412], ["O", 0.3952, 0.5718, 0.4875], ["Mg", 0.8139, 0.8156, 0.9332], ["O", 0.972, 0.8095, 0.9541], ["O", 0.1671, 0.1702, 0.9638], ["Nd", 0.9334, 0.0521, 0.8378], ["Mg", 0.3201, 0.8137, 0.6237], ["Nd", 0.856, 0.5, 0.889], ["Mg", 0.6317, 0.6004, 0.8221], ["Mg", 0.7476, 0.7069, 0.5307], ["O", 0.7699, 0.3724, 0.719], ["O", 0.4222, 0.9584, 0.6056], ["O", 0.7719, 0.3916, 0.5622], ["O", 0.5499, 0.9066, 0.8748], ["O", 0.8955, 0.9725, 0.6321], ["O", 0.7527, 0.2029, 0.89], ["O", 0.2761, 0.4769, 0.5521], ["O", 0.7268, 0.6781, 0.9033], ["Nd", 0.6066, 0.0037, 0.6346], ["Mg", 0.2673, 0.0937, 0.8862], ["O", 0.7219, 0.0496, 0.7939], ["O", 0.9991, 0.6437, 0.877], ["O", 0.7537, 0.4461, 0.9486], ["Nd", 0.1511, 0.827, 0.6966], ["O", 0.5141, 0.6226, 0.6845], ["Nd", 0.1105, 0.3022, 0.8078], ["Mg", 0.2455, 0.4707, 0.4906], ["Nd", 0.3864, 0.5306, 0.6445], ["O", 0.2478, 0.4824, 0.828], ["O", 0.5205, 0.076, 0.4673], ["O", 0.2065, 0.6743, 0.642], ["O", 0.077, 0.3157, 0.7387], ["O", 0.0258, 0.042, 0.5651], ["Mg", 0.3202, 0.0345, 0.6538], ["Mg", 0.337, 0.2877, 0.9352], ["Mg", 0.6937, 0.8166, 0.8668], ["O", 0.4607, 0.1214, 0.6779], ["O", 0.5007, 0.3404, 0.9473], ["Mg", 0.0441, 0.0968, 0.7324], ["O", 0.7209, 0.4608, 0.8408], ["Mg", 0.2808, 0.7366, 0.9539], ["O", 0.3792, 0.6954, 0.5821], ["Mg", 0.8629, 0.9781, 0.5742], ["Mg", 0.0737, 0.235, 0.9103], ["Nd", 0.2132, 0.9439, 0.7957], ["O", 0.6444, 0.8082, 0.6223], ["Mg", 0.2071, 0.6226, 0.5789], ["O", 0.7529, 0.739, 0.8163], ["Mg", 0.5417, 0.7649, 0.5781], ["Nd", 0.5922, 0.089, 0.9122], ["O", 0.1659, 0.9185, 0.6256], ["O", 0.5024, 0.6048, 0.7768], ["Mg", 0.6604, 0.4931, 0.5921], ["O", 0.263, 0.2675, 0.8785], ["O", 0.3202, 0.9591, 0.8524], ["O", 0.9531, 0.2713, 0.9514], ["O", 0.6469, 0.5982, 0.4599]]}, "definitions": "The barrier for holes is the channel's valence edge less the insulator's, and that for electrons is the insulator's conduction edge less the channel's. By our own rule, the glass's valence edge passes over one filled level for every 20 anions, which in oxides usually puts it 0.2 to 0.7 eV under the highest, and with nitrogen can put it further. Its conduction edge passes over up to as many empty levels that are spread over fewer than ten atoms.", "run_times": ["r²SCAN and HSE06 on the channel's crystal in our DFT code (8 atoms): 46 s on 16 vCPUs (Intel Xeon).", "melt, quench and vibrations of the glass with PET-MAD, 6 runs (108 atoms): 1,228 to 2,062 s each on 4 vCPUs (AMD EPYC, Intel Xeon).", "r²SCAN relaxation of the glass in our DFT code, 6 runs (108 atoms): 171 to 742 s each on 16 vCPUs (AMD EPYC, Intel Xeon).", "levels of the glass in our DFT code, once with HSE06 and twice with dielectric-dependent PBE0, 6 runs (108 atoms): 230 to 869 s each on 16 vCPUs (AMD EPYC, Intel Xeon).", "melt and quench of the insulator on the channel with PET-MAD, 10 runs (235 atoms): 1,196 to 2,361 s each on 16 vCPUs (AMD EPYC).", "r²SCAN relaxation of the stack in our DFT code, 10 runs (235 atoms): 392 to 679 s each on 16 vCPUs (AMD EPYC, Intel Xeon)."]}